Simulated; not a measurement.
{"formula": "ZnZr6N3", "space_group": "P2_1/m", "property": "orbital make-up of the electronic states", "method": {"name": "r²SCAN, with Löwdin's projections of the states", "program": "our DFT code", "known_error": "In our tests on 61 crystals, our DFT code and VASP agreed within 0.05 eV on a centre and 1 point on a share nine times in ten, but another choice of orbitals often changes a share by 10 to 60% of itself, and typically moves a centre by 0.1 eV, or by 0.3 for an early metal's d and 0.7 for a metal's p."}, "notes": ["Our DFT code projects the states on free atoms' orbitals, made orthogonal by Löwdin's method, and our own script averages over energy, so counts and shares are approximate.", "A shell's centre is the mean energy of the middle 80% of its filled states, over all its element's atoms, and its marks are the means around their 10% and 90% points. Its count includes its share of the bonds, so a formally empty shell has one too.", "What a shell has below the lowest energy that is counted, as in the 2s bands of N, O and F, is left out, so its count can be short.", "In our tests against measurement (in arXiv:1505.05245 and arXiv:2007.11150), r²SCAN put the d states of Zn and Cd 1.6 to 3.2 eV too high.", "Energies are from the Fermi level, and states are counted down to −12 eV, or −17 for Zn 3d. A shell may have gaps between its marks, so its centre is a mean and needn't be a level. Weight in a distant band can pull a mark far out, and the centre too.", "Densities of states are of both spins, and are converged to about 5%, except beside narrow peaks and in dips. Those at the Fermi level are averaged over about 0.1 eV, so beside a steep edge they take in its tail.", "The rest of the states lies in shells that aren't named, such as most elements' outer s, or in no orbital, as between the atoms. Most metals' empty p shells aren't projected on, so their neighbours' counts and shares take in part of that weight."], "structure": {"cell": {"a": 10.066, "b": 3.251, "c": 10.3, "beta": 108.5}, "sites": [["Zn", "2e", 0.1132, 0.25, 0.365], ["Zr", "2e", 0.0432, 0.25, 0.8757], ["Zr", "2e", 0.2604, 0.25, 0.168], ["Zr", "2e", 0.4471, 0.25, 0.7328], ["Zr", "2e", 0.6398, 0.25, 0.5496], ["Zr", "2e", 0.6585, 0.25, 0.0553], ["Zr", "2e", 0.8446, 0.25, 0.3604], ["N", "2e", 0.2357, 0.25, 0.785], ["N", "2e", 0.4525, 0.25, 0.3572], ["N", "2e", 0.8564, 0.25, 0.976]], "relaxed_in": "r²SCAN", "starting_structure": "a calculated one from the Alexandria database"}, "values": {"filled_shells": {"Zn 3d": {"electrons_per_atom": 9.9, "centre_eV": -7.29, "lower_mark_eV": -7.4, "upper_mark_eV": -7.2}, "Zr 4d": {"electrons_per_atom": 2.8, "centre_eV": -2.37, "lower_mark_eV": -5.6, "upper_mark_eV": -0.4}, "N 2p": {"electrons_per_atom": 4.1, "centre_eV": -5.0, "lower_mark_eV": -6.0, "upper_mark_eV": -3.7}}, "states_at_the_fermi_level_per_eV_per_atom": 0.44, "mean_states_per_eV_per_atom_in_ranges_from_the_fermi_level": {"−1.5 to 0 eV": 0.61, "−0.3 to 0 eV": 0.46, "0 to 0.3 eV": 0.52, "0 to 1.5 eV": 0.52}, "shares_at_the_fermi_level_percent": {"Zr 4d": 83, "N 2p": 5, "the rest": 12}, "states_at_the_fermi_level_per_eV_per_atom_of_its_element": {"Zn 3d": 0.017, "Zr 4d": 0.61, "N 2p": 0.078}}, "ground_state": {"method": "r²SCAN", "program": "our DFT code", "energy_above_hull_meV_per_atom": 75, "magnetic_order": "none"}, "notes_on_the_results": {"notes": ["Within 1.5 eV of the Fermi level the density of states, per eV and atom and averaged over about 0.1 eV, is highest (0.78) at −1.20 eV. It stays above half of that from −2.28 to +0.88 eV, which reaches beyond those 1.5 eV. Within 1.5 eV of the Fermi level it is lowest (0.38) at +0.90 eV."]}, "run_times": {"this_property": ["Our DFT code, r²SCAN single point with density of states (20 atoms, 176 k-points, 980-point k-mesh for the density of states): 68 s on 16 vCPUs (AMD EPYC)."]}}